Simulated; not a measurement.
{"formula": "TiNi2Cu", "space_group": "Pmmn", "property": "shifts of the vibrations at Γ with pressure", "method": {"name": "harmonic modes at Γ, from force constants by perturbation theory in r²SCAN, in cells with 2% less and more volume, with the shape and atoms relaxed", "program": "The DFT code, with our own scripts for the modes and their slopes", "known_error": "In our only test on a metal, Sb, the slope was nearly twice the measured one, while in 14 insulators without moments, half of 62 measured slopes, all under 10 cm⁻¹ per GPa, were met within 0.4."}, "notes": ["A Grüneisen parameter is −d ln ν/d ln V, and a slope is that times the frequency over the bulk modulus, both at zero pressure and 0 K.", "In our tests, two codes' Grüneisen parameters differed by up to 0.15 for lines above 170 cm⁻¹, and mostly by up to 0.4 for those from 90 to 150, and none under 90 was compared. For a line near 90 cm⁻¹ that pressure softens fast, they were −5.9 and −4.4.", "In our tests on 20 non-magnetic metals in r²SCAN, 1.5 times the k-points along each axis changed the highest line's Grüneisen parameter by 3% or less in 18, and by 10 and 14% in the other two.", "The k-points can move a metal's low modes far: in our tests a denser mesh raised one by half in one metal, and made a large imaginary one real in another.", "The remaining notes are on the crystal's structure and ground state.", "A real form can lie above another if it is made at high pressure or temperature. DFT can also misrank two forms, as r²SCAN puts rutile above anatase, and hcp Co above bcc."], "caution": "Some of these results are doubtful; see the notes after them.", "values": {"highest_mode_slope_cm-1_per_GPa": 2.9, "highest_mode_gruneisen_parameter": 1.9, "least_gruneisen_parameter_of_modes_from_50_cm-1": 1.5, "modes": [{"frequency_cm-1": 141, "symmetry": "Ag", "allowed_in": "Raman", "gruneisen_parameter": 1.5, "slope_cm-1_per_GPa": 1.1, "kinetic_energy_and_motion": "Ni 50%, Cu 40%"}, {"frequency_cm-1": 146, "symmetry": "B3g", "allowed_in": "Raman", "gruneisen_parameter": 1.5, "slope_cm-1_per_GPa": 1.1, "kinetic_energy_and_motion": "Ni 96%"}, {"frequency_cm-1": 152, "symmetry": "B2g", "allowed_in": "Raman", "gruneisen_parameter": 1.8, "slope_cm-1_per_GPa": 1.4, "kinetic_energy_and_motion": "Cu 70%, Ni 27%"}, {"frequency_cm-1": 153, "symmetry": "B3g", "allowed_in": "Raman", "gruneisen_parameter": 1.6, "slope_cm-1_per_GPa": 1.2, "kinetic_energy_and_motion": "Cu 61%, Ti 34%"}, {"frequency_cm-1": 173, "symmetry": "Au", "allowed_in": "neither Raman nor infrared", "gruneisen_parameter": 1.62, "slope_cm-1_per_GPa": 1.4, "kinetic_energy_and_motion": "Ni 100%"}, {"frequency_cm-1": 174, "symmetry": "B2g", "allowed_in": "Raman", "gruneisen_parameter": 1.75, "slope_cm-1_per_GPa": 1.6, "kinetic_energy_and_motion": "Ti 58%, Ni 37%"}, {"frequency_cm-1": 175, "symmetry": "B2u", "allowed_in": "infrared", "gruneisen_parameter": 1.88, "slope_cm-1_per_GPa": 1.7, "kinetic_energy_and_motion": "Ni 89%"}, {"frequency_cm-1": 185, "symmetry": "Ag", "allowed_in": "Raman", "gruneisen_parameter": 1.83, "slope_cm-1_per_GPa": 1.8, "kinetic_energy_and_motion": "Ti 54%, Cu 39%"}, {"frequency_cm-1": 200, "symmetry": "B1u", "allowed_in": "infrared", "gruneisen_parameter": 2.09, "slope_cm-1_per_GPa": 2.2, "kinetic_energy_and_motion": "Cu 52%, Ni 30%, Ti 18%"}, {"frequency_cm-1": 209, "symmetry": "B1g", "allowed_in": "Raman", "gruneisen_parameter": 2.24, "slope_cm-1_per_GPa": 2.4, "kinetic_energy_and_motion": "Ni 100%"}, {"frequency_cm-1": 220, "symmetry": "B2u", "allowed_in": "infrared", "gruneisen_parameter": 1.68, "slope_cm-1_per_GPa": 1.9, "kinetic_energy_and_motion": "Ni 55%, Cu 35%"}, {"frequency_cm-1": 223, "symmetry": "B3u", "allowed_in": "infrared", "gruneisen_parameter": 1.99, "slope_cm-1_per_GPa": 2.3, "kinetic_energy_and_motion": "Cu 69%, Ni 30%"}, {"frequency_cm-1": 223, "symmetry": "B3g", "allowed_in": "Raman", "gruneisen_parameter": 1.85, "slope_cm-1_per_GPa": 2.1, "kinetic_energy_and_motion": "Ni 96%"}, {"frequency_cm-1": 224, "symmetry": "Ag", "allowed_in": "Raman", "gruneisen_parameter": 2.35, "slope_cm-1_per_GPa": 2.7, "kinetic_energy_and_motion": "Ni 94%"}, {"frequency_cm-1": 244, "symmetry": "B1u", "allowed_in": "infrared", "gruneisen_parameter": 2.24, "slope_cm-1_per_GPa": 2.8, "kinetic_energy_and_motion": "Ni 62%, Ti 22%, Cu 16%"}, {"frequency_cm-1": 257, "symmetry": "B3u", "allowed_in": "infrared", "gruneisen_parameter": 1.83, "slope_cm-1_per_GPa": 2.4, "kinetic_energy_and_motion": "Ti 78%, Ni 19%"}, {"frequency_cm-1": 257, "symmetry": "B1u", "allowed_in": "infrared", "gruneisen_parameter": 2.13, "slope_cm-1_per_GPa": 2.8, "kinetic_energy_and_motion": "Ni 56%, Ti 40%"}, {"frequency_cm-1": 271, "symmetry": "Ag", "allowed_in": "Raman", "gruneisen_parameter": 2.32, "slope_cm-1_per_GPa": 3.2, "kinetic_energy_and_motion": "Ni 50%, Ti 34%, Cu 16%"}, {"frequency_cm-1": 280, "symmetry": "B2g", "allowed_in": "Raman", "gruneisen_parameter": 2.29, "slope_cm-1_per_GPa": 3.3, "kinetic_energy_and_motion": "Ti 39%, Ni 36%, Cu 25%"}, {"frequency_cm-1": 286, "symmetry": "B2u", "allowed_in": "infrared", "gruneisen_parameter": 1.71, "slope_cm-1_per_GPa": 2.5, "kinetic_energy_and_motion": "Ti 68%, Cu 27%"}, {"frequency_cm-1": 290, "symmetry": "B3g", "allowed_in": "Raman", "gruneisen_parameter": 1.9, "slope_cm-1_per_GPa": 2.9, "kinetic_energy_and_motion": "Ti 64%, Cu 33%"}], "bulk_modulus_GPa": 193, "percent_change_of_axes_for_1_percent_of_volume": {"a": 0.33, "b": 0.35, "c": 0.32}}, "structure": {"origin_choice": 2, "cell": {"a": 4.189, "b": 5.14, "c": 4.382}, "sites": [["Ti", "2a", 0.25, 0.25, 0.1694], ["Ni", "4e", 0.25, 0.0012, 0.6737], ["Cu", "2b", 0.25, 0.75, 0.1918]], "relaxed_in": "r²SCAN", "starting_structure": "a calculated one from the Materials Project"}, "ground_state": {"method": "r²SCAN", "program": "dft", "energy_above_hull_meV_per_atom": 23, "magnetic_order": "none"}, "notes_on_the_results": {"notes": ["If it's really a metal, free electrons largely hide the infrared lines.", "A separate calculation of its harmonic spectrum, by frozen waves, found no imaginary mode at its own wavevectors.", "The remaining notes are on the crystal's structure and ground state.", "Another structure of this formula, one from the Materials Project in space group I4/mmm, lies 14 meV per atom below the crystal."]}, "run_times": {"this_property": ["r²SCAN relaxation in a fixed cell, 6 runs (8 atoms, 896 k-points): from 11 s (1 step) to 19 s (4 steps) on 16 vCPUs (AMD EPYC), summing to 89 s.", "r²SCAN DFPT Γ-point phonons with their ground state, 3 runs (8 atoms, 896 k-points): 12 to 14 min each on 16 vCPUs (AMD EPYC), summing to 40 min.", "Together these used 11 vCPU-hours."]}}